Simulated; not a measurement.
{"formula": "LaGdH2I4", "space_group": "P-6m2", "property": "refractive index and optical absorption", "method": {"name": "r²SCAN+rVV10 by independent particles, moved to HSE06's gap, without excitons, local fields, phonons or spin–orbit coupling", "program": "dft", "known_error": "We have no test on magnets, and in our tests on 54 other crystals with direct gaps over 1.2 eV, it missed the refractive index measured below the gap by 3% on average."}, "notes": ["Spin–orbit coupling, which is left out, narrows the band gap by an estimated 0.29 eV, and may move the onsets by as much.", "The onsets share the error of HSE06's gap. In our tests on 150 semiconductors to which it gave 1 to 4 eV, HSE06 missed the measured gap by 0.3 eV on average, and was up to about 1 eV too narrow in ionic ones.", "The remaining notes are on the crystal's structure and ground state.", "The gap of a halide in r²SCAN+rVV10 is typically 25 to 35% too narrow, by our tests.", "With spin–orbit coupling a gap in r²SCAN+rVV10 is usually too narrow, so it needn't be nearer the real one than the gap without.", "r²SCAN+rVV10 can choose the wrong magnetic order, or give one to a crystal that really has none."], "caution": "Some of these results are doubtful; see the notes after them.", "structure": {"cell": {"a": 4.119, "c": 15.503}, "sites": [["La", "1a", 0, 0, 0], ["Gd", "1b", 0, 0, 0.5], ["H", "1c", "1/3", "2/3", 0], ["H", "1f", "2/3", "1/3", 0.5], ["I", "2h", "1/3", "2/3", 0.3652], ["I", "2i", "2/3", "1/3", 0.1431]], "relaxed_in": "r²SCAN+rVV10", "starting_structure": "a calculated one from the Open Quantum Materials Database"}, "values": {"refractive_index_at_long_wavelengths": 2.22, "electronic_permittivity": 4.91, "refractive_index_at_589_nm": 2.3, "refractive_index_at_589_nm_by_polarisation": {"across c": 2.31, "along c": 2.29}, "birefringence_at_long_wavelengths": 0.015, "birefringence_at_589_nm": 0.021, "abbe_number": 20, "onset_of_direct_absorption_at_1_per_μm_eV": 3.81, "onset_above_band_gap_eV": 0.12, "onset_of_direct_absorption_at_10_per_μm_eV": 4.57, "direct_absorption_at_589_nm_per_μm": 0, "efficiency_of_an_ideal_solar_cell_0.5_μm_thick_by_direct_absorption_percent": 0.3}, "ground_state": {"method": "r²SCAN+rVV10", "program": "dft", "energy_above_hull_meV_per_atom": 9, "magnetic_order": "antiferromagnetic"}, "notes_on_the_results": {"notes": ["Every transition is moved up by 1.03 eV, which makes the least direct gap 3.76 eV, as in HSE06. The band gap in HSE06 is 3.69 eV, and without phonons nothing is absorbed between the two.", "The transition across r²SCAN+rVV10's least direct gap is weak: its Kane energy 2|p|²/m is 0.03 eV, as a mean over polarisations (0.05 across c and 0.00 along c). That is summed over the 2 transitions within about 0.03 eV of the lowest. The first transition at that point whose mean Kane energy is 1 eV or more lies 0.99 eV higher.", "The polarisations' onsets lie close together: their spread, from where one reaches 1 per μm to where all do, is 0.04 eV.", "Up to 11 eV, the mean ε₂, smoothed by 0.1 eV, has peaks of 8.9 at 7.0 eV and 4.5 at 10.1 eV.", "In a magnet one shift for all transitions is crude, and those within an ion's own shell, which colour many such crystals, are missing. Local fields would lower the index and the absorption most for light polarised perpendicular to its layers. In our tests on four layered semiconductors, that index less the one within the layers was 0.2 to 0.6 too high, so a large birefringence may be half the real one, and a small one many times too small or of the wrong sign. If p, d or f levels of I form a band edge, spin–orbit coupling mixes them, which can brighten a weak or forbidden transition, though not one that parity forbids. r²SCAN+rVV10 misplaces the f levels of La and Gd, so the transitions from or to them are unreliable.", "The order of its spins splits polarisations that the given structure makes alike, so the spread of the onsets is unsure, and the birefringence may owe something to that order.", "The remaining notes are on the crystal's structure and ground state.", "The ground state's band edges weren't searched for again with spin–orbit coupling, so its gap with that may be too wide."]}, "run_times": {"this_property": ["HSE06 single point with band energies (32 atoms, 9 k-points, bands at 7 k-points, spin-polarised): 3.5 min on 32 vCPUs (AMD EPYC).", "r²SCAN+rVV10 single point with independent-particle optics (32 atoms, 144 k-points, 455 bands, k·p interpolation between the k-points, spin-polarised): 12 min on 16 vCPUs (Intel Xeon).", "r²SCAN+rVV10 single point with independent-particle optics (32 atoms, 144 k-points, 1 k-point for the optics, 164 empty bands, spin-polarised): 16 min on 16 vCPUs (Intel Xeon).", "Together these used 9.4 vCPU-hours."]}}